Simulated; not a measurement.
{"step": "Ir(EtCp)(cod)* → Ir(cod)* + (EtCp)*", "covered_by": "O*, 14 in the cell, or 7.7 a nm²", "abbreviations": {"EtCp": "ethylcyclopentadienyl, C7H9", "cod": "1,5-cyclooctadiene, C8H12"}, "face": "Ir(211)", "about": "Part of a network of reactions for the thermal atomic layer deposition of Ir on itself. The slab was cut from the crystal at rev-vdW-DF2's lattice (a = 3.859 Å), and is 8.5 Å thick, with its lowest 50% of atoms held. It has (111) terraces three atoms wide, between (100) steps. In rev-vdW-DF2's tests of this slab with Cl, CO and an adatom, a finer k-mesh than the energies' moved an energy of adsorption by up to 0.008 eV (0.4%), a wider cell (where the site was the same) by 0.009 eV (0.5%), and more held layers by 0.02 eV (1.2%), where the percentages are of those energies' mean size.", "method": "Plane-wave PAW DFT in our DFT code. rev-vdW-DF2 made the structures and vibrations, from starts that learned potentials proposed, and r²SCAN+rVV10, optB88-vdW and RPBE are single points on those structures. optB88-vdW is close kin to rev-vdW-DF2, so their agreement shows little. RPBE has no dispersion, so it binds large fragments too weakly, to the slab and to each other. A star marks what is adsorbed. Energies are electronic, with no zero-point energy unless they say so. PET-MAD ran with D3 dispersion. The slab is Ir120, with its lowest 60 atoms held, in a cell of 1.82 nm² by 30 Å, with a dipole correction. Its k-mesh is 2×2 shifted for structures and 2×2 shifted for energies, which are extrapolated from a Gaussian smearing of 0.2 eV. Each energy had a search for lower electronic states. rev-vdW-DF2's also tested for a magnet, and the other methods have spin only where it found one. In a bond or a structure the slab's atoms are marked (s) and the layer's (l), and z is from the slab's highest atom under the layer alone. Atoms count as bonded within 1.22 times the sum of their covalent radii plus 0.1 Å, and hollows of different stacking aren't told apart. Wavenumbers are with the slab held still, so by the reduced mass the stretch of a bond to one of its atoms is too low, by up to about half where that atom is much the lighter. The layer is held still too, so the stretch of a heavy atom's bond to one of its light atoms can be several times too low. The layer's copies are spectators, and whatever the equation names is added to them. Every structure has that same count, which stay whole on the slab but are arranged anew, and its energy is taken against the layer alone, as its own search arranged it, which needn't be the lowest way. What is added can squeeze the spectators into the rest of a small cell, which can cost more than on a wide face at this coverage. Only a metal atom that is added, bare or in a complex, may bond to spectators, and not if one of its ligands is their like. Any other bond to one counts as another species, and so as another step. Whether such a layer would form, or last at a process's temperature, isn't tested here. Each reactant and product is at its lowest found, in a cell of its own with the whole layer. But Ir(EtCp)(cod)* was sought by landing the free molecule, so a lower form may lie behind a barrier. A path may pass through such a form, and the values still count from the given one.", "the_layer_alone_in_rev-vdW-DF2": {"copies_by_their_bonds": {"O to 2 Ir": 10, "O to 3 Ir": 4}}, "search": "The learned potential PET-MAD began 64 scans, tried tops in 64 further arrangements of the spectators, and refined the lowest. A further search put DFT's top on the clean face among the spectators. DFT tried only the lowest few paths, and a lower one may exist. Moves between sites, of the spectators too, are taken to be faster than the step.", "known_errors": ["Against 15 barriers of small molecules on Ru, Rh, Ir and NiAl, derived from measurements (three are those of functionals that match molecular beams, one of them RPBE), the mean absolute error was 0.41 eV (46% of the mean size) in rev-vdW-DF2, 0.50 (55%) in r²SCAN+rVV10, 0.35 (39%) in optB88-vdW and 0.16 (18%) in RPBE. On average rev-vdW-DF2 put the 7 from the gas 0.56 eV (77%) too low, the 5 splittings on the surface 0.29 eV (31%) too low and the 3 recombinations 0.28 eV (22%) too high. In rev-vdW-DF2, 29 differences between them of over 0.2 eV (0.87 on average) were 58% off, and 86% had the right sign. So rev-vdW-DF2 missed our pass mark (0.2 eV and 25%, with differences under 50% off and 85% right in sign). RPBE met it. Trends between faces are barely tested. No measured case had a halogen, a precursor or a large ligand, or was on Mo or a silicide.", "In all 26 whole reactions that were checked against tabulated enthalpies (of metal halides, carbonyls and RuO₄), all four methods put the way from the gaseous precursor to the film too far uphill, by a mean 1.6 to 1.9 eV a molecule (47% to 57% of the mean size). Their spread doesn't show this error, and how it's shared among the steps is unknown.", "That check is of clean faces. Among spectators only two values were checked, water's binding among O on Ru and CO's barrier to burning among O on Rh (with 0.44 of a layer, against the measured 0.5), and the mean absolute error was 0.18 eV (20% of the mean size) in rev-vdW-DF2, 0.33 (37%) in r²SCAN+rVV10, 0.18 (21%) in optB88-vdW and 0.27 (30%) in RPBE. These are too few for a pass.", "A lower arrangement may exist. A fragment that is no step's reactant has seldom had such a start.", "Of 161 random states and tops on covered faces, a search twice as long from another seed found one lower by over 0.1 eV for 29 (18%), by 1.12 eV at most, and only a higher one for 25. It found one for 1 of the 2 that had none.", "In 14 random cases with no spin in the narrower cells, VASP's r²SCAN+rVV10 gave the saddles' heights over their two ends within 0.008 eV of this program's on average (1.0% of their mean size), and 0.04 eV at worst."], "outcome": "On the lowest proposed path DFT couldn't converge this step's saddle, so the barrier is only an estimate, which may be too high or too low. The top is no stationary point: DFT relaxed it with its reacting coordinates held where PET-MAD's path was highest, and with springs on any other bond within the adsorbate that was about to part. ", "top_above_the_reactants_eV": {"clean": {"r²SCAN+rVV10": 0.57, "optB88-vdW": 0.53, "RPBE": 0.15}}, "top_above_the_free_molecule_eV": {"clean": {"rev-vdW-DF2": -3.81, "r²SCAN+rVV10": -4.58, "optB88-vdW": -3.63, "RPBE": -0.46}}, "in_rev-vdW-DF2": {"apart": {"Ir(EtCp)(cod)*": "C to 1 Ir"}, "at_the_top": {"bonds_to_the_slab_Å": {"C10–Ir(s)": [2.24], "C12–Ir(s)": [2.2]}, "own_bonds_Å": {"C2–C6": 1.52, "C6–C9": 1.49, "C9–C10": 1.46, "C10–C12": 1.5, "C12–C14": 1.44, "C9–C16": 1.4, "C14–C16": 1.4, "Ir1–C18": 2.07, "Ir1–C20": 2.07, "C18–C20": 1.46, "C20–C22": 1.51, "C22–C25": 1.54, "Ir1–C28": 2.16, "C25–C28": 1.52, "Ir1–C30": 2.11, "C28–C30": 1.42, "C30–C32": 1.51, "C18–C35": 1.52, "C32–C35": 1.54}, "bader_charge_e": 1.05, "bader_charges_e": {"Ir1": 0.66, "C2": 0.03, "C6": 0.05, "C9": 0.01, "C10": -0.11, "C12": -0.15, "C14": -0.01, "C16": 0.0, "C18": -0.06, "C20": -0.05, "C22": 0.06, "C25": 0.05, "C28": -0.09, "C30": -0.07, "C32": 0.05, "C35": 0.05}, "work_function_eV": {"the_layer_alone": 6.82, "with_it": 4.93}, "wavenumbers_cm-1": "8i 20 33 49 70 72 89 107 112 129 149 170 175 184 215 244 252 269 307 322 361 385 414 439 482 502 527 573 584 608 629 677 678 736 755 772 792 796 813 824 825 862 871 884 909 927 933 943 960 967 984 987 993 1005 1018 1039 1053 1057 1068 1069 1141 1150 1154 1166 1193 1206 1212 1220 1232 1262 1279 1283 1284 1313 1321 1330 1346 1350 1367 1369 1387 1417 1420 1424 1440 1446 1447 1453 1460 1469 2725 2886 2912 2917 2941 2949 2955 2960 2965 2976 2984 2992 2995 2999 3001 3013 3018 3032 3078 3111 3136", "to_the_nearest_spectators_Å": ["Ir1–O(l) 2.05", "H11–O(l) 2.19", "H15–O(l) 2.69"]}}, "notes": ["Ir(EtCp)(cod)* is bound differently on the clean face (Ir to 5 Ir; C to 1 Ir (×5)), so the two faces' values are of unlike states.", "The two faces' tops are bound in unlike ways, so their difference includes a change of path."], "doubts": ["The barrier to getting through the layer from the gas has no estimate here, and may be what limits this step."], "notes_on_the_results": {"doubts": ["Ir(EtCp)(cod)* on the clean face has a ring that lies on the slab, and holds its Ir by only one carbon, so it's well on the way to splitting."]}, "run_times": ["a search for a fragment's layers with the learned potential PET-MAD (158 atoms): 4,424 s on 16 vCPUs (AMD EPYC).", "anneals by molecular dynamics, and relaxations with a learned potential, and not DFT (134 atoms): 85 s on one shared H100.", "relaxations with a learned potential, and not DFT (134 atoms): 1 s on one shared H100.", "rev-vdW-DF2 relaxation of a slab in our DFT code, 4 runs (134 atoms): 183 to 268 s each on 16 vCPUs (AMD EPYC, Intel Xeon).", "rev-vdW-DF2 single point on a slab in our DFT code, with a search for lower electronic states, 3 runs (134 atoms): 190 to 1,810 s each on 16 vCPUs (AMD EPYC, Intel Xeon).", "a search for a fragment's poses with the learned potential PET-MAD (157 atoms): 911 s on 16 vCPUs (AMD EPYC).", "a search for a step's saddles with the learned potential PET-MAD, 3 runs (157 to 171 atoms): 1,082 to 12,924 s each on 16 vCPUs (AMD EPYC, Intel Xeon).", "a search for a fragment's poses among spectators with the learned potential PET-MAD (171 atoms): 854 s on 16 vCPUs (AMD EPYC).", "rev-vdW-DF2 search for a saddle and its ends in our DFT code, with the learned potential PET-MAD choosing the steps (171 atoms): 34,173 s on 16 vCPUs (Intel Xeon).", "r²SCAN+rVV10 single point on a slab in our DFT code, with a search for lower electronic states, 2 runs (134 to 171 atoms): 419 to 558 s each on 16 vCPUs (AMD EPYC, Intel Xeon).", "optB88-vdW single point on a slab in our DFT code, with a search for lower electronic states, 2 runs (134 to 171 atoms): 206 to 213 s each on 16 vCPUs (AMD EPYC, Intel Xeon).", "RPBE single point on a slab in our DFT code, with a search for lower electronic states, 2 runs (134 to 171 atoms): 117 to 120 s each on 16 vCPUs (AMD EPYC, Intel Xeon).", "a run of our DFT code that needed more memory (171 atoms): 775 s on 16 vCPUs (AMD EPYC).", "rev-vdW-DF2 single point on a slab in our DFT code, with a search for lower electronic states (171 atoms): 680 s on 32 vCPUs (Intel Xeon).", "rev-vdW-DF2 force constants of an adsorbate by finite differences in our DFT code, 7 runs (171 atoms): 1,697 to 5,163 s each on 16 vCPUs (AMD EPYC, Intel Xeon)."]}